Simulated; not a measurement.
{"formula": "LaMgCo2Ge2", "space_group": "P4mm", "property": "relaxed structure and formation energy", "method": {"name": "r²SCAN", "program": "dft", "known_error": "On magnetic metals in our tests, it missed measured formation enthalpies by 0.08 eV per atom and volumes by 2% on average. Its competing phases and elements may have used any of our builds. Put on one zero, their energies agreed within 0.13 meV per atom in nine of ten, but about one magnetic run in fifty ended in another state."}, "notes": ["A learned potential took the relaxation's first steps, and DFT finished it. No distortion of lower symmetry was looked for, except any that an order of spins or orbitals brings, so the crystal may be unstable against one.", "The hull is built from a list of measured and predicted phases of these elements, in the same method. Most of those were relaxed by a learned potential and then loosely by DFT, which in a few left the potential's cell as it was.", "In our tests the cohesive energies of 22 transition metals missed by 0.4 eV per atom on average, and a compound carries its elements' errors in proportion.", "The states at the Fermi level are averaged over about 0.1 eV.", "A label such as Ge1 counts that element's sites, in the structure's order.", "Our list of phases has no other structure of this formula, so none was compared.", "r²SCAN puts the magnetic metals Cr, Fe and Co too low in energy beside many of their compounds, so one that has been made can seem unstable, most of all where that element is among its competing phases. In our tests, the formation energies of CoSb, Co₂P, Zr₂Co, HfCo₂, FeGe, FeSi and Cr₃Si lay about 0.1 to 0.2 eV per atom above measured ones, but those of Pt's alloys with Cr or Fe (CrPt₃, FePt, FePt₃ and Fe₃Pt) lay about as far below.", "r²SCAN can give a metal moments that are too large, or that the real one lacks, and can choose the wrong order."], "structure": {"cell": {"a": 4.171, "c": 6.401}, "sites": [["La", "1a", 0, 0, 0], ["Mg", "1b", 0.5, 0.5, 0.3741], ["Co", "2c", 0.5, 0, 0.651], ["Ge", "1a", 0, 0, 0.4817], ["Ge", "1b", 0.5, 0.5, 0.8409]], "relaxed_in": "r²SCAN", "before_relaxation": {"source": "a calculated one from the Open Quantum Materials Database", "space_group": "P4mm", "cell": {"a": 4.142, "c": 6.468}, "sites": [["La", "1a", 0, 0, 0], ["Mg", "1b", 0.5, 0.5, 0.3644], ["Co", "2c", 0.5, 0, 0.6514], ["Ge", "1a", 0, 0, 0.4716], ["Ge", "1b", 0.5, 0.5, 0.8396]]}}, "values": {"formation_energy_eV_per_atom": -0.396, "energy_above_hull_meV_per_atom": 100, "cohesive_energy_eV_per_atom": 4.2, "band_gap_eV": 0.0, "states_at_fermi_level_per_eV_per_atom": 0.52, "unenhanced_sommerfeld_coefficient_mJ_per_K2_per_mol_of_atoms": 1.23, "density_g_per_cm3": 6.36, "volume_Å3_per_atom": 18.56, "magnetic_order": "ferromagnetic", "kind_of_order_is_decided_in_this_method": true, "net_moment_μB_per_formula_unit": 1.95, "dimensions_of_bonding": 3, "is_polar": true, "nearest_neighbours_Å": {"Co–Ge": 2.35, "Mg–Co": 2.74, "La–Co": 3.06}, "neighbours": {"La": "4 Co at 3.06 Å, 6 Ge (1 at 3.08, 4 at 3.12 and 1 at 3.32 Å) and 4 Mg at 3.80 Å", "Mg": "4 Co at 2.74 Å, 6 Ge (1 at 2.99, 4 at 3.03 and 1 at 3.41 Å) and 4 La at 3.80 Å", "Co": "4 Ge (2 at 2.35 and 2 at 2.41 Å), 2 Mg at 2.74 Å, 4 Co at 2.95 Å and 2 La at 3.06 Å", "Ge1": "4 Co at 2.35 Å, 4 Mg at 3.03 Å and 2 La at 3.08 and 3.32 Å", "Ge2": "4 Co at 2.41 Å, 2 Mg at 2.99 and 3.41 Å and 4 La at 3.12 Å"}, "shortest_distances_of_other_pairs_Å": {"Ge–Ge": 3.74}, "lowest_mixture_of_other_formulas": [{"formula": "LaCo2Ge2", "space_group": "I4/mmm", "share_of_atoms": 0.463, "formation_energy_eV_per_atom": -0.537, "structure_is_from": "the Materials Project"}, {"formula": "La4Mg5Ge6", "space_group": "Cmc2_1", "share_of_atoms": 0.278, "formation_energy_eV_per_atom": -0.749}, {"formula": "Co", "share_of_atoms": 0.148}, {"formula": "Mg2Ge", "space_group": "Fm-3m", "share_of_atoms": 0.111, "formation_energy_eV_per_atom": -0.351, "structure_is_from": "the Materials Project"}], "energy_above_that_mixture_meV_per_atom": 100}, "notes_on_the_results": {"notes": ["The formation energy is relative to double hcp La, hcp Mg, ferromagnetic fcc Co (lower in r²SCAN than its usual form) and diamond Ge."]}, "run_times": {"relaxation_and_ground_state": ["The learned potential PET-OMat, first guess at the structure, which DFT may not use (6 atoms): 7 s on 4 vCPUs (Intel Xeon).", "r²SCAN single point, 13 runs: from 8 s (6 atoms, 294 k-points, light settings) to 34 s (6 atoms, 800 k-points, spin-polarised) on 4 vCPUs (AMD EPYC), summing to 4.2 min.", "r²SCAN single point, 5 runs (spin-polarised): from 13 s (24 atoms, 75 k-points, light settings) to 21 s (12 atoms, 392 k-points) on 16 vCPUs (AMD EPYC), summing to 87 s.", "r²SCAN relaxation, 5 runs (spin-polarised): from 10 s (6 atoms, 384 k-points, 2 steps) to 48 s (12 atoms, 200 k-points, 7 steps) on 16 vCPUs (AMD EPYC), summing to 2.2 min.", "r²SCAN single point with band energies (6 atoms, 800 k-points, bands at 186 k-points, spin-polarised): 14 s on 16 vCPUs (AMD EPYC).", "Together these used 79 vCPU-minutes."]}}